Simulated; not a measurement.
{"formula": "CsInTe2", "space_group": "C2/c", "property": "relaxed structure and ground state", "method": {"name": "BEEF-vdW", "program": "VASP 6.6.1", "in_general": "The crystal is relaxed with density functional theory in VASP, a plane-wave PAW code, using BEEF-vdW, a nonlocal van der Waals functional that was trained on molecules, solids and surfaces, with spin. DFT starts from a learned potential's guess (PET-MAD or PET-OMat) where that lies near the starting structure, and from the starting structure too where the guess goes far. A few collinear magnetic orders are tried wherever a moment survives, and the relaxation keeps the starting symmetry unless such an order lowers it. All this is at 0 K, for perfectly ordered crystals, without zero-point energy, spin–orbit coupling or a Hubbard U. VASP gives the energies, forces and stresses, and our own optimiser moves the atoms and the cell, with the stress corrected for the finite cutoff.", "caveats": ["Spin–orbit coupling, which is left out, may narrow this gap. In our tests on 257 tellurides, pooled over methods from PBE and r²SCAN to hybrids and G₀W₀, it took 0.2 eV off the gap in the median, and up to 0.6."]}, "structure": {"cell": {"a": 12.758, "b": 12.757, "c": 18.722, "beta": 99.77}, "sites": [["Cs", "8f", 0.0362, 0.1869, 0.3969], ["Cs", "8f", 0.2161, 0.4371, 0.1133], ["In", "8f", 0.103, 0.1883, 0.6658], ["In", "8f", 0.1454, 0.4369, 0.8332], ["Te", "4e", 0, 0.4227, 0.25], ["Te", "4e", 0, 0.9516, 0.25], ["Te", "8f", 0.0456, 0.3131, 0.9295], ["Te", "8f", 0.2053, 0.0618, 0.5709], ["Te", "8f", 0.2357, 0.1875, 0.2505]], "relaxed_in": "BEEF-vdW", "starting_structure": "a measured one from the Crystallography Open Database", "before_relaxation": {"space_group": "C2/c", "cell": {"a": 12.355, "b": 12.362, "c": 18.105, "beta": 99.89}, "sites": [["Cs", "8f", 0.0361, 0.1874, 0.3966], ["Cs", "8f", 0.2154, 0.4372, 0.1108], ["In", "8f", 0.1031, 0.1877, 0.6654], ["In", "8f", 0.1458, 0.4369, 0.8336], ["Te", "4e", 0, 0.4222, 0.25], ["Te", "4e", 0, 0.9527, 0.25], ["Te", "8f", 0.0461, 0.3127, 0.9304], ["Te", "8f", 0.2049, 0.0614, 0.5698], ["Te", "8f", 0.235, 0.1878, 0.2507]]}}, "values": {"volume_Å3_per_atom": 46.92, "density_g_per_cm3": 4.45, "formation_energy_eV_per_atom": -0.775, "band_gap_eV": 1.3, "least_direct_gap_eV": 1.3, "magnetic_order": "none"}, "measured": ["Measured at an unlisted temperature: a = 12.355 Å, b = 12.362 Å, c = 18.105 Å and β = 99.89° (Lin et al., Inorganic Chemistry, 2013; COD 4336326). The relaxed volume is 10.2% larger. In the measured cell, the relaxed fractional coordinates put every atom within 0.05 Å of its measured place."], "notes_on_the_results": {"notes": ["Relaxed CsInTe₂: space group C2/c, 32 atoms in the primitive cell, 46.92 Å³ per atom, 4.45 g/cm³", "Neighbours: Cs1 has 8 Te at 3.92 to 4.57 Å and 2 Cs at 4.51 Å. Cs2 has 8 Te (6 at 4.07, 1 at 4.57 and 1 at 4.59 Å) and 2 Cs at 4.51 Å. In1 and In2 have 4 Te at 2.84 to 2.87 Å [InTe₄ tetrahedron, angles 103 to 114°]. Te1, Te2 and Te5 have 2 In at 2.84 to 2.85 Å (102° apart) and 4 Cs at 4.04 to 4.07 Å. Te3 has 2 In at 2.85 and 2.86 Å (104° apart) and 4 Cs (2 at 3.92 to 4.07 and 2 at 4.57 to 4.59 Å). Te4 has 2 In at 2.87 Å (104° apart) and 4 Cs at 3.93 to 4.57 Å.", "Formation energy: −0.775 eV per atom, from bcc Cs (space group Im-3m), tetragonal In (space group I4/mmm) and trigonal Te (space group P3_121).", "Magnetism: no moments survive from a start with parallel spins.", "Band gap (BEEF-vdW): 1.30 eV, direct, at Γ. Spin–orbit coupling, which is left out, may narrow this gap. In our tests on 257 tellurides, pooled over methods from PBE and r²SCAN to hybrids and G₀W₀, it took 0.2 eV off the gap in the median, and up to 0.6."]}, "run_times": {"this_calculation": ["The learned potential PET-MAD, first guess at the structure, which DFT may not use (32 atoms): 13 s on 4 vCPUs (AMD EPYC).", "VASP, BEEF-vdW single point (32 atoms, 4 k-points, spin-polarised, light settings): 5.1 min on 32 vCPUs (AMD EPYC).", "The learned potential PET-OMat, finite-difference Hessian to precondition DFT's relaxation, 2 runs (32 atoms): 10 s each on 4 vCPUs (Intel Xeon).", "VASP, BEEF-vdW relaxation, 2 runs (32 atoms): 15 min (4 k-points, 4 steps) and 25 min (16 k-points, 3 steps) on 32 vCPUs (AMD EPYC).", "VASP, BEEF-vdW single point with band energies (32 atoms, 9 k-points, bands at 72 k-points): 58 min on 32 vCPUs (Intel Xeon).", "Together these used 55 vCPU-hours."]}}